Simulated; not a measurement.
{"material": "amorphous Zr₇₅Al₁₅Ta₁₀ oxide", "nominal_atomic_percent": {"Al": 5.04, "O": 66.39, "Ta": 3.36, "Zr": 25.21}, "how_its_cells_were_made": "The learned potential PET-MAD-S 1.6 cooled 6 melts of about 99 atoms (starting temperature 3500 to 4200 K) at 76 to 93 K/ps, with its pressure corrected to DFT's, to 45% of their starting temperature, and then to 300 K in a few ps. VASP, in r²SCAN+rVV10 without spin, then relaxed each glass's atoms and volume at 0 K. Springs kept the hot anions from pairing. So fast a quench leaves more disorder than a real glass has, and the composition may really crystallise or unmix.", "cell": "Number 2 of 6. One cell's values scatter about the glass's.", "atoms_in_the_cell": {"Al": 5, "O": 65, "Ta": 3, "Zr": 25}, "structure": {"method": "A learned potential's quench, last relaxed in r²SCAN+rVV10 by our DFT code.", "cubic_cell_side_angstrom": 10.757, "positions_angstrom": {"Al": [[6.6, 4.58, 6.89], [4.42, 9.98, 5.02], [9.85, 10.55, 5.64], [6.63, 1.97, 8.84], [4.74, 1.61, 0.18]], "O": [[2.2, 7.64, 8.39], [5.79, 3.25, 7.71], [0.24, 1.59, 9.88], [8.47, 9.34, 5.1], [0.08, 7.53, 2.21], [1.44, 2.37, 4.26], [5.12, 0.06, 6.49], [6.06, 8.82, 5.26], [8.69, 5.56, 2.34], [2.02, 4.49, 8.73], [10.29, 6.44, 8.02], [1.47, 6.51, 0.24], [10.37, 3.63, 8.28], [10.33, 0.13, 3.99], [3.56, 8.45, 5.27], [3.37, 5.35, 1.59], [7.96, 8.57, 8.18], [5.49, 10.66, 0.12], [4.83, 1.42, 8.99], [9.34, 2.95, 4.17], [0.13, 0.14, 1.56], [4.1, 7.77, 10.53], [4.95, 2.36, 1.86], [8.92, 5.02, 10.29], [0.04, 9.04, 6.04], [0.14, 1.07, 6.46], [1.83, 5.97, 6.24], [9.21, 6.36, 4.9], [6.04, 6.72, 3.21], [6.77, 7.33, 10.13], [1.56, 2.16, 1.76], [4.23, 4.97, 9.52], [6.52, 2.3, 10.62], [6.23, 5.21, 5.28], [8.44, 0.69, 6.4], [9.11, 2.46, 1.37], [8.62, 8.47, 2.65], [8.32, 2.43, 8.59], [6.96, 0.21, 8.56], [2.61, 8.55, 1.62], [3.23, 0.53, 4.6], [4.94, 9.88, 3.28], [6.39, 8.72, 1.45], [3.25, 2.63, 10.42], [8.5, 10.15, 0.15], [1.01, 5.12, 3.02], [0.7, 9.27, 10.45], [7.34, 0.58, 2.92], [9.21, 7.38, 0.14], [6.79, 3.71, 3.18], [5.14, 8.98, 8.43], [0.45, 4.13, 0.3], [6.05, 5.22, 1.07], [2.59, 10.06, 6.96], [0.27, 4.0, 5.97], [8.15, 4.01, 6.29], [1.28, 7.66, 4.36], [4.66, 6.46, 7.04], [3.55, 6.04, 4.05], [6.93, 5.76, 8.15], [2.97, 10.05, 9.8], [2.69, 1.45, 8.04], [2.93, 3.29, 6.36], [3.68, 3.55, 3.75], [3.4, 0.49, 1.3]], "Ta": [[4.01, 10.53, 8.18], [0.69, 5.06, 7.53], [2.22, 8.11, 10.18]], "Zr": [[1.84, 8.14, 6.31], [9.93, 9.19, 1.09], [7.11, 2.25, 1.87], [2.06, 1.36, 6.11], [3.17, 1.78, 2.95], [8.52, 6.66, 9.01], [7.04, 9.48, 3.42], [3.76, 3.22, 8.26], [2.08, 6.86, 2.64], [7.15, 9.88, 6.84], [5.01, 4.84, 2.77], [7.18, 6.73, 1.42], [9.98, 7.97, 4.26], [4.42, 9.43, 1.36], [10.55, 1.78, 2.96], [5.05, 6.95, 5.17], [6.93, 9.49, 10.01], [9.59, 2.98, 10.13], [10.24, 5.75, 1.08], [8.26, 4.65, 4.29], [2.46, 4.45, 0.06], [2.0, 4.41, 4.7], [9.43, 2.56, 6.79], [5.1, 6.67, 8.97], [1.52, 0.63, 0.17]]}}, "density": {"method": "The volume that VASP's r²SCAN+rVV10 gave after the learned potential's quench.", "known_error": "It was 4% from the measured density (root mean square) in 45 oxide glasses and dense films.", "g_per_cm3": 5.33}, "thermal_conductivity": {"method": "Calculated by the harmonic theory of Allen and Feldman, in r²SCAN+rVV10 without spin, by our plane-wave PAW DFT code. That relaxed the cell's atoms again at its volume, to 0.003 eV/Å, and found its force constants by perturbation theory, at 500 eV and Γ. They were interpolated to 4×4×4 wavevectors, with the long-ranged forces of the Born charges. A mode's diffusivity sums its couplings to the others by the heat flux, and we gave that sum's delta function a Gaussian's standard deviation of 1.2 meV, which is four spacings of the lower half of the modes. The modes have Bose–Einstein statistics, and the structure is frozen at every temperature. Anharmonicity, the long free paths of sound waves, any electrons' heat and a film's interfaces are left out.", "known_error": "It usually reads low, and it failed its check on films. For about 55 bulk oxide glasses at room temperature, it gave a median 0.8 of the measured value, and 0.65 to 1.1 for eight in ten. About a quarter of those were measured as diffusivities, which we multiplied by our own heat capacities. For 19 oxide and nitride films the median was 0.8 too, but that range was 0.5 to 1.6, and it predicted the changes between one laboratory's films no better than assuming none. In–Zn and In–Ga–Zn oxides read 0.45 to 0.75, and no oxide of Hf or Zr could be checked. Other temperatures are nearly unchecked, and the cold values can be much lower still, as Si₃N₄'s was at 100 K.", "at_300_k_w_per_m_k": 0.975, "along_x_y_and_z_at_300_k_w_per_m_k": [1.01, 0.919, 0.992], "by_temperature_w_per_m_k": {"100 K": 0.459, "150 K": 0.655, "200 K": 0.798, "250 K": 0.901, "300 K": 0.975, "400 K": 1.07, "500 K": 1.12, "600 K": 1.15}}, "dielectric_response": {"method": "Perturbation theory in r²SCAN+rVV10 by our DFT code, on a shifted 2×2×2 mesh, with the ions' part from the harmonic modes at Γ. One soft mode can dominate that part in a cell.", "known_error": "These weren't themselves checked against measurements. In 356 oxide cells both constants were a median 2% above those of a method in VASP, whose static constant erred by about 25% against measured oxides. That one was 1.6 to 1.8 times too high for five of nine films with much La or Zr, and only 0.4 to 0.6 of the four highest measured constants, those of Nb₂O₅, SrTa₂O₆, LaLuO₃ and a bismuth borate.", "electronic_dielectric_constant": 4.31, "static_dielectric_constant": 17.8, "mean_born_charges_e": {"Al": 3.15, "O": -2.46, "Ta": 5.72, "Zr": 5.08}}, "run_times": ["r²SCAN+rVV10 relaxation, perturbation theory with a field and Allen–Feldman sums in our DFT code (98 atoms): 474 s on 16 vCPUs (AMD EPYC)."]}